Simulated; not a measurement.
{"formula": "TaNSe", "space_group": "R-3m", "property": "one free layer's structure and bands, and the energy to peel it off the crystal", "method": {"name": "r²SCAN+rVV10, with HSE06 for the gap that is marked so", "program": "dft", "known_error": "In our tests its exfoliation energies lay within the wide scatter of measurements for three crystals and 35% under the one measurement for a fourth, the gaps of 11 monolayers were on average a fifth narrower than tunnelling spectra give on a substrate (which itself narrows them), and the ionisation energies of three dichalcogenides were within 0.15 eV of the usual values on a substrate, so that with the narrow gaps their affinities came out 0.4 to 0.6 eV too large, while wide-gap BN's ionisation energy was 1.5 eV too small. Those tests were all without HSE06."}, "notes": ["The layer's other figures leave out spin–orbit coupling.", "The shortest contact between the crystal's layers is Se–Se.", "The layer was relaxed with about 14 Å of vacuum between its images, keeping its symmetry, and wasn't tested for distortions or unstable vibrations. Its cell is converged to about 0.3% by its stress, with any steps made between relaxations in fixed cells.", "The space group and the ground state are the bulk crystal's, as are the sizes of the errors in the later notes, though their warnings about the method hold for the layer too.", "The remaining notes are on the crystal's structure and ground state.", "With spin–orbit coupling a gap in r²SCAN+rVV10 is usually too narrow, so it needn't be nearer the real one than the gap without."], "caution": "Some of these results are doubtful; see the notes after them.", "values": {"exfoliation_energy_meV_per_Å2": 20.7, "exfoliation_energy_meV_per_atom": 36, "layer_band_gap_eV": 0.29, "layer_gap_is_direct": false, "layer_least_direct_gap_eV": 0.42, "layer_valence_top_at": "Γ", "layer_conduction_bottom_at": "K", "layer_band_gap_hse06_eV": 0.69, "layer_band_gap_with_spin_orbit_eV": 0.11, "layer_ionisation_energy_eV": 5.48, "layer_electron_affinity_eV": 5.19, "layer_magnetic_order": "none", "layer_thickness_between_outermost_nuclei_Å": 6.24, "layer_strain_when_freed_percent": 0.0, "layer_spacing_in_the_crystal_Å": 9.5, "shortest_contact_between_layers_Å": 3.83}, "structure": {"free_layer": {"layer_group_in_its_standard_setting": "p-3m1", "cell": {"a": 3.47, "b": 3.47, "gamma": 120.0}, "columns": ["element", "x", "y", "height_Å"], "atoms": [["Ta", 0.6667, 0.3333, -1.361], ["Ta", 0.3333, 0.6667, 1.361], ["N", 0.3333, 0.6667, -0.793], ["N", 0.6667, 0.3333, 0.793], ["Se", 0.0, 0.0, -3.121], ["Se", 0.0, 0.0, 3.121]], "relaxed_in": "r²SCAN+rVV10"}, "bulk_crystal": {"cell": {"a": 3.47, "c": 28.501}, "sites": [["Ta", "6c", 0, 0, 0.1189], ["N", "6c", 0, 0, 0.1945], ["Se", "6c", 0, 0, 0.3905]], "relaxed_in": "r²SCAN+rVV10", "starting_structure": "a calculated one from the Alexandria database"}}, "ground_state": {"method": "r²SCAN+rVV10", "program": "dft", "energy_above_hull_meV_per_atom": 0, "magnetic_order": "none"}, "notes_on_the_results": {"notes": ["Where the edges lie is less sure than the gap, since other valleys may come close.", "In HSE06, by the DFT code, at the same positions and without spin–orbit coupling, the layer's gap is 0.69 eV, direct or nearly so. The crystal's gap in HSE06 is 0.59 eV.", "In the DFT code's r²SCAN+rVV10, the layer's gap is 0.11 eV with spin–orbit coupling and 0.29 eV without. The gaps alone don't show whether it has inverted the bands.", "The remaining notes are on the crystal's structure and ground state.", "The crystal's relaxation moved far from the starting structure.", "In r²SCAN+rVV10, a gap as narrow as this crystal's is often half the real one, or less.", "Spin–orbit coupling takes the ground state's density of states at the Fermi level from 0.00 to 0.05 per eV per atom."]}, "run_times": {"this_property": ["r²SCAN+rVV10 single point, 9 runs (6 atoms): from 6 s (81 k-points, cell with vacuum) to 17 s (324 k-points) on 4 vCPUs (AMD EPYC), summing to 92 s.", "r²SCAN+rVV10 relaxation in a fixed cell, 2 runs (6 atoms, 81 k-points, cell with vacuum): 11 s (5 steps) and 12 s (4 steps) on 4 vCPUs (AMD EPYC).", "r²SCAN+rVV10 single point with band energies, 4 runs (6 atoms, 81 k-points, cell with vacuum): from 9 s (bands at 18 k-points) to 19 s (bands at 78 k-points) on 4 vCPUs (AMD EPYC), summing to 56 s.", "HSE06 single point with band energies, 4 runs (6 atoms): from 17 s (169 k-points, bands at 2 k-points) to 29 s (144 k-points, bands at 3 k-points) on 16 vCPUs (AMD EPYC), summing to 90 s.", "HSE06 single point, 2 runs (6 atoms): 10 s (169 k-points) and 21 s (144 k-points) on 16 vCPUs (AMD EPYC).", "r²SCAN+rVV10+SOC single point with band energies, 2 runs (6 atoms, 98 k-points, cell with vacuum): 6 s (bands at 11 k-points) and 6 s (with a search for the band edges over many further k-points) on 16 vCPUs (AMD EPYC).", "Together these used 47 vCPU-minutes."]}}